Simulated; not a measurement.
{"formula": "Rh3Zn2Si2", "space_group": "R-3m", "property": "relaxed structure and formation energy", "method": {"name": "r²SCAN", "program": "dft", "known_error": "On alloys and other crystals with few anions or none in our tests, it missed measured formation enthalpies by 0.05 eV per atom and volumes by 1.5% on average. Its competing phases and elements may have used any of our builds. Put on one zero, their energies agreed within 0.13 meV per atom in nine of ten, but about one magnetic run in fifty ended in another state."}, "notes": ["A learned potential took the relaxation's first steps, and DFT finished it. No distortion of lower symmetry was looked for, except any that an order of spins or orbitals brings, so the crystal may be unstable against one.", "The hull is built from a list of measured and predicted phases of these elements, in the same method. Most of those were relaxed by a learned potential and then loosely by DFT, which in a few left the potential's cell as it was.", "In our tests the cohesive energies of 22 transition metals missed by 0.4 eV per atom on average, and a compound carries its elements' errors in proportion.", "The states at the Fermi level are averaged over about 0.1 eV.", "A label such as Rh1 counts that element's sites, in the structure's order.", "The formation energy is relative to fcc Rh, hcp Zn and diamond Si.", "Our list of phases has no other structure of this formula, so none was compared."], "values": {"formation_energy_eV_per_atom": -0.61, "energy_above_hull_meV_per_atom": 72, "cohesive_energy_eV_per_atom": 4.7, "band_gap_eV": 0.0, "states_at_fermi_level_per_eV_per_atom": 0.45, "unenhanced_sommerfeld_coefficient_mJ_per_K2_per_mol_of_atoms": 1.06, "density_g_per_cm3": 8.37, "volume_Å3_per_atom": 14.05, "magnetic_order": "none", "dimensions_of_bonding": 3, "is_polar": false, "nearest_neighbours_Å": {"Rh–Si": 2.39, "Rh–Zn": 2.6}, "neighbours": {"Rh1": "6 Si at 2.58 Å, 2 Zn at 2.75 Å and 6 Rh at 2.78 Å", "Rh2": "4 Si (3 at 2.39 and 1 at 2.53 Å), 4 Zn (1 at 2.60 and 3 at 2.67 Å) and 3 Rh at 2.78 Å", "Zn": "5 Rh (1 at 2.60, 3 at 2.67 and 1 at 2.75 Å), 3 Zn at 2.71 Å and 3 Si at 2.90 Å", "Si": "7 Rh (3 at 2.39, 1 at 2.53 and 3 at 2.58 Å) and 3 Zn at 2.90 Å"}, "shortest_distances_of_other_pairs_Å": {"Si–Si": 3.16}, "lowest_mixture_of_other_formulas": [{"formula": "RhSi", "space_group": "Pnma", "share_of_atoms": 0.5, "formation_energy_eV_per_atom": -0.846, "structure_is_from": "the Materials Project"}, {"formula": "RhZn3", "space_group": "I4/mmm", "share_of_atoms": 0.286, "formation_energy_eV_per_atom": -0.386, "structure_is_from": "Alexandria"}, {"formula": "Rh3Zn2Si", "space_group": "Cmmm", "share_of_atoms": 0.214, "formation_energy_eV_per_atom": -0.696, "structure_is_from": "Alexandria"}], "energy_above_that_mixture_meV_per_atom": 72}, "structure": {"cell": {"a": 4.078, "c": 20.482}, "sites": [["Rh", "3a", 0, 0, 0], ["Rh", "6c", 0, 0, 0.261], ["Zn", "6c", 0, 0, 0.1341], ["Si", "6c", 0, 0, 0.3847]], "relaxed_in": "r²SCAN", "before_relaxation": {"source": "a calculated one from the Alexandria database", "space_group": "R-3m", "cell": {"a": 4.111, "c": 20.795}, "sites": [["Rh", "3a", 0, 0, 0], ["Rh", "6c", 0, 0, 0.2612], ["Zn", "6c", 0, 0, 0.1345], ["Si", "6c", 0, 0, 0.3843]]}}, "notes_on_the_results": {"notes": ["No lower state came from starting with parallel spins."]}, "run_times": {"relaxation_and_ground_state": ["The learned potential PET-MAD, first guess at the structure, which DFT may not use (7 atoms): 12 s on 4 vCPUs (AMD EPYC).", "r²SCAN single point, 5 runs (7 atoms): from 7 s (392 k-points, light settings) to 11 s (392 k-points, spin-polarised, light settings) on 4 vCPUs, summing to 47 s.", "r²SCAN relaxation (7 atoms, 500 k-points, 8 steps): 15 s on 4 vCPUs (AMD EPYC).", "r²SCAN single point with band energies (7 atoms, 500 k-points, bands at 213 k-points): 13 s on 4 vCPUs (Intel Xeon).", "Together these used 5.8 vCPU-minutes."]}}